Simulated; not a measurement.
{"formula": "Dy5Tl3", "space_group": "P6_3/mcm", "property": "Bader charges", "method": {"name": "r²SCAN, with Bader's analysis of the density", "program": "our DFT code", "known_error": "In our tests on ten compounds of lanthanides with 4f in the core, our DFT code's charge on the lanthanide was 0.03 to 0.08 e higher than VASP's, and no other element's differed by more."}, "notes": ["Sites are numbered by element in the order of the structure's list, and are given only where an element's atoms differ by 0.05 e or more.", "A Bader charge is not an oxidation state: in a salt it's usually smaller, and in an alloy it also counts how the atoms share the space.", "Our own script averages the atoms' charges, and gives any maximum of the density on a bond between two like atoms of a non-metal or metalloid to those atoms.", "Electrons between the atoms, as in an electride, count as an atom's unless the density has a maximum there.", "The values leave out spin–orbit coupling.", "The remaining notes are on the crystal's structure and ground state.", "Dy is calculated as trivalent, with its 4f electrons held in the core, so their moment and levels are left out. Its PAW file is pslibrary's, regenerated with an added f projector that was set by agreement with VASP.", "The ground state's values with spin–orbit coupling are our DFT code's without it, plus the changes that VASP finds in r²SCAN, since our DFT code can't add it with our PAW files that hold 4f electrons in the core."], "values": {"mean_charges_e": {"Dy": 1.23, "Tl": -2.05}, "charges_of_unlike_sites_e": {"Dy1": 1.37, "Dy2": 1.14}, "mean_basin_volumes_Å3": {"Dy": 22.4, "Tl": 39.5}}, "structure": {"cell": {"a": 8.959, "c": 6.639}, "sites": [["Dy", "4d", "1/3", "2/3", 0], ["Dy", "6g", 0.2367, 0, 0.25], ["Tl", "6g", 0.5976, 0, 0.25]], "relaxed_in": "r²SCAN", "starting_structure": "a calculated one from the Materials Project"}, "ground_state": {"method": "r²SCAN", "program": "our DFT code", "energy_above_hull_meV_per_atom": 15, "magnetic_order_without_4f_moments": "none"}, "notes_on_the_results": {"notes": ["The remaining notes are on the crystal's structure and ground state.", "Its lanthanide's own metal may have a lower magnetic order or stacking than we have counted, which could raise the energy above the hull slightly.", "In r²SCAN the crystal came out without moments, but a metal with much Dy can have a lower state with weak 5d moments, as the element has. Its formation energy, and any height above the hull, would then be slightly too high."]}, "run_times": {"this_property": ["Our DFT code, r²SCAN single point with Bader charges (16 atoms, 288 k-points): 25 s on 16 vCPUs (AMD EPYC)."]}}